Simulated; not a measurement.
{"formula": "Lu5In3", "space_group": "P6_3/mcm", "property": "relaxed structure and ground state", "method": {"name": "rVV10", "program": "VASP 6.6.1", "in_general": "The crystal is relaxed with density functional theory in VASP, a plane-wave PAW code, using rVV10, a nonlocal van der Waals functional, with spin. DFT starts from a learned potential's guess (PET-MAD or PET-OMat) where that lies near the starting structure, and from the starting structure too where the guess goes far. A few collinear magnetic orders are tried wherever a moment survives, and the relaxation keeps the starting symmetry unless such an order lowers it. All this is at 0 K, for perfectly ordered crystals, without zero-point energy, spin–orbit coupling or a Hubbard U. VASP gives the energies, forces and stresses, and our own optimiser moves the atoms and the cell, with the stress corrected for the finite cutoff."}, "structure": {"cell": {"a": 8.899, "c": 6.355}, "sites": [["Lu", "4d", "1/3", "2/3", 0], ["Lu", "6g", 0.2325, 0, 0.25], ["In", "6g", 0.5982, 0, 0.25]], "relaxed_in": "rVV10", "starting_structure": "a calculated one from the Materials Project", "before_relaxation": {"space_group": "P6_3/mcm", "cell": {"a": 8.863, "c": 6.501}, "sites": [["Lu", "4d", "1/3", "2/3", 0], ["Lu", "6g", 0.2491, 0, 0.25], ["In", "6g", 0.6073, 0, 0.25]]}}, "values": {"volume_Å3_per_atom": 27.24, "density_g_per_cm3": 9.29, "formation_energy_eV_per_atom": -0.284, "band_gap_eV": 0.0, "magnetic_order": "none"}, "notes_on_the_results": {"notes": ["Relaxed Lu₅In₃: space group P6_3/mcm, 16 atoms in the primitive cell, 27.24 Å³ per atom, 9.29 g/cm³", "Neighbours: Lu1 has 6 In at 3.14 Å and 8 Lu (2 at 3.18 and 6 at 3.85 Å). Lu2 has 5 In (2 at 3.11, 1 at 3.25 and 2 at 3.52 Å) and 10 Lu (2 at 3.58, 4 at 3.79 and 4 at 3.85 Å). In has 9 Lu at 3.11 to 3.52 Å and 2 In at 3.63 Å.", "Formation energy: −0.284 eV per atom, from hcp Lu (space group P6_3/mmc) and fcc In (space group Fm-3m, not its usual form).", "Magnetism: no moments. No lower state came from starting with parallel or opposed spins.", "Band gap (rVV10): none, so it is a metal. The density of states at the Fermi level, averaged over about 0.1 eV, is 1.17 per eV per atom."]}, "run_times": {"this_calculation": ["VASP, rVV10 single point, 9 runs (16 atoms): from 1.8 min (12 k-points, spin-polarised, light settings) to 5.9 min (80 k-points, spin-polarised, light settings) on 32 vCPUs, summing to 36 min.", "The learned potential PET-OMat, finite-difference Hessian to precondition DFT's relaxation (16 atoms): 11 s on 4 vCPUs (AMD EPYC).", "VASP, rVV10 relaxation (16 atoms, 80 k-points, 5 steps): 18 min on 32 vCPUs (AMD EPYC).", "VASP, rVV10 single point with band energies (16 atoms, 150 k-points, bands at 47 k-points): 16 min on 32 vCPUs (AMD EPYC).", "Together these used 37 vCPU-hours."]}}